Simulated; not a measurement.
{"series": "Added H atoms in amorphous In–Zn oxide (In:Zn = 5:1)", "what_changes": "the site", "about": "These values are gathered from the members' own records, and the series may have further members that aren't given here. A pair of members is compared in the methods that have both. The methods disagree on it if two put it in opposite orders, each by more than any stated margin, and it's otherwise too close to tell if one is within that margin. Signs are counted likewise. A percentage is null where the mean size is within the margin. Agreement between methods doesn't show that they're right.", "quantities": [{"quantity": "the level (+1/−1) from the conduction edge, in eV"}, {"quantity": "the level (+1/−1) from the conduction edge once each charge has made the most downhill of its lowest few hops, if any, in eV"}, {"quantity": "the formation energy at charge +1, in eV"}, {"quantity": "the formation energy at charge −1, in eV"}, {"quantity": "the level (+1/−1) from the conduction edge with H⁻ alone at −1, in eV"}, {"quantity": "the formation energy at charge −1 with H⁻ alone, in eV"}, {"quantity": "the energy at charge −1 of the hydroxyl beside trapped electrons, over H⁻'s, in eV"}, {"quantity": "the barrier of the lowest hop found at charge +1 (the proton moves to another O), in eV", "methods_and_checks": ["Plane-wave PAW DFT, in periodic amorphous cells of about 72 metal atoms that a learned potential quenched and r²SCAN relaxed. r²SCAN found the structures, and the hybrids are single points there. DD-PBE0 has 1/ε∞ of exact exchange, and HISS is a double range-separated hybrid. \"HSE06, relaxed\" is no single point, but has each structure converged again in HSE06. At each charge DFT relaxed starting structures about the site, and for a full shell that stayed there a learned potential proposed more. The lowest form at the site was taken, which needn't be the lowest in the cell. Where hops were searched, it then settled, step by step, into any lower minimum that it reaches with its electrons kept, either over less than 0.2 eV or, if that minimum is no hop away, by a way no higher than its lowest hop. Values are for the settled form unless they say otherwise. H was searched throughout one sphere, of radius 3.5 Å about an O, so its forms lie at different places. At +1 it's a hydroxyl. At −1 it was searched as H⁻ on metal, and separately as a hydroxyl beside two electrons that metals trap within 4.2 Å of the H, and a level takes the lower of those in each method unless it says otherwise. That second search mostly began by drawing two metals together as the O between them made way. It had no learned potential, hops or settling, so how fast its form arises is unknown, and charge 0 wasn't started from it. A hop moves an O or H by over 1.5 Å to another site, or changes what an H is bonded to. It keeps any trapped electrons at every minimum and saddle on its way, and in r²SCAN has a barrier back of at least 0.15 eV. Its barrier is r²SCAN's highest saddle over the start, with no zero-point energy or correction for images. Where it has several, those within 0.1 eV of that one were tested too, and some lower ones, as where its prefactor is large. Its rate adds the waiting time over any of them that lengthens the wait by a quarter or more in some method. An untested one may still be the slowest. A rate is along that one way, and counts no time in any minimum but the start. A hop's end may fall further. A single hop may be undone, so these aren't the activation energies of diffusion. A hop is a site's lowest of its sort in r²SCAN, even where the defect would sooner ionise. A site has no value where none of that sort was converged, and may have none where its search suggests a lower one, so those that have one needn't be typical. Nor has it one in a method in which the hop is shallow, with a filled level at its start or a counted saddle over the conduction edge or within 0.3 eV of it. Against the RPA at the same structures, 36 barriers of defects with H were on average 12% lower in r²SCAN, and 7 to 8% in HSE06 and DD-PBE0, while HISS's scattered by 12%. For 24 of bare vacancies, the root mean square difference was 5% in HSE06 and DD-PBE0, 10% in r²SCAN and 14% in HISS. Converged again in cells eight times as large, in r²SCAN at the lower cutoff, 61 barriers moved by 0.10 eV (root mean square; 12% of their mean), and most where the defect rearranges the film widely. Nine more had saddles whose filled level lay over r²SCAN's conduction edge or within 0.3 eV of it, and at least four of those ionised. Even with their electrons kept at the defect, the nine fell by 25% on average (17% in HSE06 at those structures), and two by over 75%. We found no measurement of single hops in a film, or of H⁻'s, so only H⁺'s long-range diffusion was tested. For H⁺ in crystalline In₂O₃, HSE06's diffusivity at 450 °C was 6 times the measured one, within our bar of 30 times, but its activation energy was 44% (0.21 eV) too high, which misses our bar of 25%. In amorphous InGaZnO₄, HSE06's diffusivity (a geometric mean of eight cells) was off from four measured ones by a factor of 12 (from the logarithms' root mean square), within the bar of 30, being about 12 times too low at 100 °C and 19 times too high at 400. Its activation energy was 54% (0.44 eV) over the slope through those four, which misses the bar of 25%, and the other methods' were 46 to 68% over. The search was widened after the first comparison, in which HSE06 had a factor of 14 and 61%. The four are from one study, by way of a later paper's figure, of films rich in H whose ratio we took to be 1:1:1, and don't lie on one line: deuterium's slope up to 200 °C is 0.89 eV, and H's from 300 °C is 1.29. In crystalline ZnO, where we set no bar as measured slopes disagree, HSE06's diffusivity at 300 °C was about 85 times two measured ones, which traps may lower. Models of films' anneals and transistors' drift that were built on like calculations have missed their tests against measurements."], "members": [{"member": "cell 1, site 108", "note": "Its own metals are In3.", "r²SCAN": 0.29, "HSE06": 0.37, "DD-PBE0": 0.37, "HSE06, relaxed": 0.37}, {"member": "cell 1, site 137", "note": "Its own metals are In3."}, {"member": "cell 1, site 140", "note": "Its own metals are In3.", "r²SCAN": 1.09, "HSE06": 1.14, "DD-PBE0": 1.14, "HISS": 1.22, "HSE06, relaxed": 1.15}, {"member": "cell 2, site 136", "note": "Its own metals are In3.", "r²SCAN": 0.46, "HSE06": 0.42, "DD-PBE0": 0.42, "HISS": 0.4}, {"member": "cell 2, site 84", "note": "Its own metals are In3.", "HSE06": 0.68, "DD-PBE0": 0.69, "HSE06, relaxed": 0.69}, {"member": "cell 2, site 88", "note": "Its own metals are InZn2.", "r²SCAN": 0.59, "HSE06": 0.39, "DD-PBE0": 0.4, "HISS": 0.2, "HSE06, relaxed": 0.38}, {"member": "cell 3, site 108", "note": "Its own metals are In2Zn.", "r²SCAN": 0.35, "HSE06, relaxed": 0.37}, {"member": "cell 3, site 164", "note": "Its own metals are In2Zn.", "HSE06": 0.88, "DD-PBE0": 0.88, "HSE06, relaxed": 0.88}, {"member": "cell 3, site 94", "note": "Its own metals are InZn.", "HSE06": 0.93, "DD-PBE0": 0.93, "HSE06, relaxed": 0.95}, {"member": "cell 4, site 123", "note": "Its own metals are In3.", "r²SCAN": 0.68, "HSE06": 0.72, "DD-PBE0": 0.72, "HISS": 0.8, "HSE06, relaxed": 0.72}, {"member": "cell 4, site 150", "note": "Its own metals are In3.", "r²SCAN": 0.41, "HSE06": 0.45, "DD-PBE0": 0.45, "HISS": 0.52, "HSE06, relaxed": 0.45}, {"member": "cell 4, site 76", "note": "Its own metals are In2.", "r²SCAN": 0.99, "HSE06": 1.02, "DD-PBE0": 1.03, "HISS": 1.09, "HSE06, relaxed": 1.03}, {"member": "cell 4, site 96", "note": "Its own metals are In3.", "r²SCAN": 1.15, "HSE06": 1.17, "DD-PBE0": 1.18, "HSE06, relaxed": 1.15}, {"member": "cell 5, site 113", "note": "Its own metals are In2Zn. Its defect led to a lower form of the cell.", "r²SCAN": 0.66, "HSE06, relaxed": 0.74}, {"member": "cell 5, site 143", "note": "Its own metals are In2Zn.", "r²SCAN": 0.54, "HISS": 0.54, "HSE06, relaxed": 0.53}, {"member": "cell 5, site 153", "note": "Its own metals are In3.", "HSE06": 1.1, "DD-PBE0": 1.11, "HISS": 1.09, "HSE06, relaxed": 1.1}, {"member": "cell 5, site 156", "note": "Its own metals are In3.", "r²SCAN": 0.24, "HSE06": 0.25, "DD-PBE0": 0.25, "HISS": 0.31, "HSE06, relaxed": 0.25}, {"member": "cell 6, site 100", "note": "Its own metals are In2Zn.", "r²SCAN": 0.87, "HISS": 0.87}, {"member": "cell 6, site 101", "note": "Its own metals are In3.", "r²SCAN": 0.88, "HSE06": 0.99, "DD-PBE0": 0.99, "HSE06, relaxed": 0.99}, {"member": "cell 6, site 133", "note": "Its own metals are In3.", "r²SCAN": 0.28, "HSE06": 0.32, "DD-PBE0": 0.32, "HISS": 0.39, "HSE06, relaxed": 0.32}, {"member": "cell 6, site 158", "note": "Its own metals are In3.", "r²SCAN": 0.52, "HSE06": 0.57, "DD-PBE0": 0.57, "HISS": 0.71, "HSE06, relaxed": 0.59}, {"member": "cell 7, site 101", "note": "Its own metals are In3.", "r²SCAN": 0.67, "HSE06": 0.78, "DD-PBE0": 0.78, "HISS": 0.93}, {"member": "cell 7, site 123", "note": "Its own metals are In3.", "r²SCAN": 0.31, "HSE06": 0.23, "DD-PBE0": 0.24, "HISS": 0.23, "HSE06, relaxed": 0.24}, {"member": "cell 7, site 167", "note": "Its own metals are In2.", "r²SCAN": 0.29, "HISS": 0.42}, {"member": "cell 7, site 89", "note": "Its own metals are InZn2.", "r²SCAN": 0.4, "HSE06": 0.62, "DD-PBE0": 0.6, "HISS": 0.8, "HSE06, relaxed": 0.63}]}, {"quantity": "the barrier of the lowest hop found at charge −1 (H moves among the metals), in eV", "methods_and_checks": ["Plane-wave PAW DFT, in periodic amorphous cells of about 72 metal atoms that a learned potential quenched and r²SCAN relaxed. r²SCAN found the structures, and the hybrids are single points there. DD-PBE0 has 1/ε∞ of exact exchange, and HISS is a double range-separated hybrid. \"HSE06, relaxed\" is no single point, but has each structure converged again in HSE06. At each charge DFT relaxed starting structures about the site, and for a full shell that stayed there a learned potential proposed more. The lowest form at the site was taken, which needn't be the lowest in the cell. Where hops were searched, it then settled, step by step, into any lower minimum that it reaches with its electrons kept, either over less than 0.2 eV or, if that minimum is no hop away, by a way no higher than its lowest hop. Values are for the settled form unless they say otherwise. H was searched throughout one sphere, of radius 3.5 Å about an O, so its forms lie at different places. At +1 it's a hydroxyl. At −1 it was searched as H⁻ on metal, and separately as a hydroxyl beside two electrons that metals trap within 4.2 Å of the H, and a level takes the lower of those in each method unless it says otherwise. That second search mostly began by drawing two metals together as the O between them made way. It had no learned potential, hops or settling, so how fast its form arises is unknown, and charge 0 wasn't started from it. A hop moves an O or H by over 1.5 Å to another site, or changes what an H is bonded to. It keeps any trapped electrons at every minimum and saddle on its way, and in r²SCAN has a barrier back of at least 0.15 eV. Its barrier is r²SCAN's highest saddle over the start, with no zero-point energy or correction for images. Where it has several, those within 0.1 eV of that one were tested too, and some lower ones, as where its prefactor is large. Its rate adds the waiting time over any of them that lengthens the wait by a quarter or more in some method. An untested one may still be the slowest. A rate is along that one way, and counts no time in any minimum but the start. A hop's end may fall further. A single hop may be undone, so these aren't the activation energies of diffusion. A hop is a site's lowest of its sort in r²SCAN, even where the defect would sooner ionise. A site has no value where none of that sort was converged, and may have none where its search suggests a lower one, so those that have one needn't be typical. Nor has it one in a method in which the hop is shallow, with a filled level at its start or a counted saddle over the conduction edge or within 0.3 eV of it. Against the RPA at the same structures, 36 barriers of defects with H were on average 12% lower in r²SCAN, and 7 to 8% in HSE06 and DD-PBE0, while HISS's scattered by 12%. For 24 of bare vacancies, the root mean square difference was 5% in HSE06 and DD-PBE0, 10% in r²SCAN and 14% in HISS. Converged again in cells eight times as large, in r²SCAN at the lower cutoff, 61 barriers moved by 0.10 eV (root mean square; 12% of their mean), and most where the defect rearranges the film widely. Nine more had saddles whose filled level lay over r²SCAN's conduction edge or within 0.3 eV of it, and at least four of those ionised. Even with their electrons kept at the defect, the nine fell by 25% on average (17% in HSE06 at those structures), and two by over 75%. We found no measurement of single hops in a film, or of H⁻'s, so only H⁺'s long-range diffusion was tested. For H⁺ in crystalline In₂O₃, HSE06's diffusivity at 450 °C was 6 times the measured one, within our bar of 30 times, but its activation energy was 44% (0.21 eV) too high, which misses our bar of 25%. In amorphous InGaZnO₄, HSE06's diffusivity (a geometric mean of eight cells) was off from four measured ones by a factor of 12 (from the logarithms' root mean square), within the bar of 30, being about 12 times too low at 100 °C and 19 times too high at 400. Its activation energy was 54% (0.44 eV) over the slope through those four, which misses the bar of 25%, and the other methods' were 46 to 68% over. The search was widened after the first comparison, in which HSE06 had a factor of 14 and 61%. The four are from one study, by way of a later paper's figure, of films rich in H whose ratio we took to be 1:1:1, and don't lie on one line: deuterium's slope up to 200 °C is 0.89 eV, and H's from 300 °C is 1.29. In crystalline ZnO, where we set no bar as measured slopes disagree, HSE06's diffusivity at 300 °C was about 85 times two measured ones, which traps may lower. Models of films' anneals and transistors' drift that were built on like calculations have missed their tests against measurements."], "members": [{"member": "cell 1, site 108", "note": "Its own metals are In. In r²SCAN it would probably ionise first.", "r²SCAN": 1.07, "HSE06": 1.09, "DD-PBE0": 1.09, "HISS": 1.17, "HSE06, relaxed": 1.09}, {"member": "cell 1, site 140", "note": "Its own metals are InZn.", "r²SCAN": 0.55, "HSE06": 0.61, "DD-PBE0": 0.61, "HSE06, relaxed": 0.61}, {"member": "cell 1, site 151", "note": "Its own metals are In2. In r²SCAN it would probably ionise first.", "r²SCAN": 0.95, "HSE06": 0.94, "DD-PBE0": 0.94, "HISS": 1.0, "HSE06, relaxed": 0.93}, {"member": "cell 2, site 81", "note": "Its own metals are In3.", "HSE06, relaxed": 0.81}, {"member": "cell 2, site 88", "note": "Its own metals are In2Zn.", "HISS": 1.01, "HSE06, relaxed": 0.87}, {"member": "cell 3, site 108", "note": "Its own metals are In2. In r²SCAN it would probably ionise first.", "HSE06": 1.05, "DD-PBE0": 1.05, "HISS": 0.98, "HSE06, relaxed": 1.11}, {"member": "cell 3, site 139", "note": "Its own metals are In2.", "r²SCAN": 0.21, "HSE06": 0.25, "DD-PBE0": 0.24, "HISS": 0.28}, {"member": "cell 3, site 164", "note": "Its own metals are In2. In r²SCAN it would probably ionise first.", "r²SCAN": 0.74, "HSE06": 0.72, "DD-PBE0": 0.72}, {"member": "cell 3, site 94", "note": "Its own metals are In2. In r²SCAN it would probably ionise first.", "HSE06": 1.69, "DD-PBE0": 1.69, "HISS": 1.86, "HSE06, relaxed": 1.68}, {"member": "cell 4, site 123", "note": "Its own metals are In3.", "HSE06": 1.23, "DD-PBE0": 1.23, "HISS": 1.37, "HSE06, relaxed": 1.26}, {"member": "cell 4, site 150", "note": "Its own metals are In2. In r²SCAN it would probably ionise first.", "HSE06": 0.71, "DD-PBE0": 0.72, "HISS": 0.78, "HSE06, relaxed": 0.62}, {"member": "cell 4, site 76", "note": "Its own metals are In2. In r²SCAN it would probably ionise first.", "HSE06": 0.46, "DD-PBE0": 0.46, "HISS": 0.52, "HSE06, relaxed": 0.47}, {"member": "cell 5, site 113", "note": "Its own metals are InZn. Its defect led to a lower form of the cell. In r²SCAN it would probably ionise first.", "HSE06": 1.16, "DD-PBE0": 1.16, "HISS": 1.43, "HSE06, relaxed": 1.16}, {"member": "cell 5, site 143", "note": "Its own metals are InZn.", "HSE06": 0.47, "DD-PBE0": 0.46, "HISS": 0.54}, {"member": "cell 5, site 153", "note": "Its own metals are In2. In r²SCAN it would probably ionise first.", "r²SCAN": 1.22}, {"member": "cell 5, site 156", "note": "Its own metals are In2.", "r²SCAN": 0.26, "HSE06": 0.29, "DD-PBE0": 0.29, "HISS": 0.39, "HSE06, relaxed": 0.31}, {"member": "cell 6, site 100", "note": "Its own metals are In2. In r²SCAN it would probably ionise first.", "HISS": 0.93}, {"member": "cell 6, site 101", "note": "Its own metals are In3. In r²SCAN it would probably ionise first.", "r²SCAN": 1.12, "HISS": 1.29, "HSE06, relaxed": 1.2}, {"member": "cell 6, site 133", "note": "Its own metals are In2.", "r²SCAN": 1.14, "HSE06": 1.2, "DD-PBE0": 1.19, "HISS": 1.31, "HSE06, relaxed": 1.2}, {"member": "cell 6, site 158", "note": "Its own metals are In2Zn.", "r²SCAN": 0.66, "HSE06": 0.8, "HISS": 1.04}, {"member": "cell 7, site 101", "note": "Its own metals are In2.", "HSE06": 0.37, "HISS": 0.47, "HSE06, relaxed": 0.38}, {"member": "cell 7, site 123", "note": "Its own metals are InZn.", "HSE06": 0.29, "DD-PBE0": 0.3, "HISS": 0.22, "HSE06, relaxed": 0.3}, {"member": "cell 7, site 167", "note": "Its own metals are In2. In r²SCAN it would probably ionise first.", "HISS": 0.49}, {"member": "cell 7, site 89", "note": "Its own metals are In2.", "r²SCAN": 1.31, "HSE06": 1.27, "DD-PBE0": 1.27, "HISS": 1.34, "HSE06, relaxed": 1.26}]}, {"quantity": "the barrier of the lowest hop found at charge −1 (from H on metal to a hydroxyl), in eV", "methods_and_checks": ["Plane-wave PAW DFT, in periodic amorphous cells of about 72 metal atoms that a learned potential quenched and r²SCAN relaxed. r²SCAN found the structures, and the hybrids are single points there. DD-PBE0 has 1/ε∞ of exact exchange, and HISS is a double range-separated hybrid. \"HSE06, relaxed\" is no single point, but has each structure converged again in HSE06. At each charge DFT relaxed starting structures about the site, and for a full shell that stayed there a learned potential proposed more. The lowest form at the site was taken, which needn't be the lowest in the cell. Where hops were searched, it then settled, step by step, into any lower minimum that it reaches with its electrons kept, either over less than 0.2 eV or, if that minimum is no hop away, by a way no higher than its lowest hop. Values are for the settled form unless they say otherwise. H was searched throughout one sphere, of radius 3.5 Å about an O, so its forms lie at different places. At +1 it's a hydroxyl. At −1 it was searched as H⁻ on metal, and separately as a hydroxyl beside two electrons that metals trap within 4.2 Å of the H, and a level takes the lower of those in each method unless it says otherwise. That second search mostly began by drawing two metals together as the O between them made way. It had no learned potential, hops or settling, so how fast its form arises is unknown, and charge 0 wasn't started from it. A hop moves an O or H by over 1.5 Å to another site, or changes what an H is bonded to. It keeps any trapped electrons at every minimum and saddle on its way, and in r²SCAN has a barrier back of at least 0.15 eV. Its barrier is r²SCAN's highest saddle over the start, with no zero-point energy or correction for images. Where it has several, those within 0.1 eV of that one were tested too, and some lower ones, as where its prefactor is large. Its rate adds the waiting time over any of them that lengthens the wait by a quarter or more in some method. An untested one may still be the slowest. A rate is along that one way, and counts no time in any minimum but the start. A hop's end may fall further. A single hop may be undone, so these aren't the activation energies of diffusion. A hop is a site's lowest of its sort in r²SCAN, even where the defect would sooner ionise. A site has no value where none of that sort was converged, and may have none where its search suggests a lower one, so those that have one needn't be typical. Nor has it one in a method in which the hop is shallow, with a filled level at its start or a counted saddle over the conduction edge or within 0.3 eV of it. Against the RPA at the same structures, 36 barriers of defects with H were on average 12% lower in r²SCAN, and 7 to 8% in HSE06 and DD-PBE0, while HISS's scattered by 12%. For 24 of bare vacancies, the root mean square difference was 5% in HSE06 and DD-PBE0, 10% in r²SCAN and 14% in HISS. Converged again in cells eight times as large, in r²SCAN at the lower cutoff, 61 barriers moved by 0.10 eV (root mean square; 12% of their mean), and most where the defect rearranges the film widely. Nine more had saddles whose filled level lay over r²SCAN's conduction edge or within 0.3 eV of it, and at least four of those ionised. Even with their electrons kept at the defect, the nine fell by 25% on average (17% in HSE06 at those structures), and two by over 75%. We found no measurement of single hops in a film, or of H⁻'s, so only H⁺'s long-range diffusion was tested. For H⁺ in crystalline In₂O₃, HSE06's diffusivity at 450 °C was 6 times the measured one, within our bar of 30 times, but its activation energy was 44% (0.21 eV) too high, which misses our bar of 25%. In amorphous InGaZnO₄, HSE06's diffusivity (a geometric mean of eight cells) was off from four measured ones by a factor of 12 (from the logarithms' root mean square), within the bar of 30, being about 12 times too low at 100 °C and 19 times too high at 400. Its activation energy was 54% (0.44 eV) over the slope through those four, which misses the bar of 25%, and the other methods' were 46 to 68% over. The search was widened after the first comparison, in which HSE06 had a factor of 14 and 61%. The four are from one study, by way of a later paper's figure, of films rich in H whose ratio we took to be 1:1:1, and don't lie on one line: deuterium's slope up to 200 °C is 0.89 eV, and H's from 300 °C is 1.29. In crystalline ZnO, where we set no bar as measured slopes disagree, HSE06's diffusivity at 300 °C was about 85 times two measured ones, which traps may lower. Models of films' anneals and transistors' drift that were built on like calculations have missed their tests against measurements."], "members": [{"member": "cell 3, site 139", "note": "Its own metals are In2.", "DD-PBE0": 0.66, "HISS": 0.77, "HSE06, relaxed": 0.64}, {"member": "cell 3, site 94", "note": "Its own metals are In2. In r²SCAN it would probably ionise first.", "HISS": 1.11}, {"member": "cell 4, site 123", "note": "Its own metals are In3.", "HSE06": 0.98, "DD-PBE0": 0.98, "HISS": 1.23, "HSE06, relaxed": 0.97}]}]}